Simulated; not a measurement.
{"formula": "CoNi9Sb2", "space_group": "P4/mmm", "property": "magnetocrystalline anisotropy and orbital moments", "method": {"name": "r²SCAN with spin–orbit coupling, in the projected form, by second variation, summed by tetrahedra", "program": "dft", "known_error": "On 20 ferromagnetic metals in our tests, given their measured structures and orders, it had the measured easy direction for 16 and the anisotropy constant within a factor of two for 10, but another order can reverse its sign. r²SCAN has no unique form for spins that can tilt. On 60 random magnets with small cells, in the DFT code but with smearing, older PAW data and coarser k-meshes, the spin–orbit part in its multicollinear form, which we trust less, differed from the projected form's by a median of 21%, and had the other sign for 6. In the projected form, second variation came within 10% of self-consistent runs for 56 of the 58 of those that had both."}, "notes": ["These values belong to the calculated collinear order, which may well not be the real one, and another order would have others.", "The anisotropy is for 0 K, and includes the dipolar energy. We haven't tested the orbital moments against measurements.", "An element's sites are numbered as they come in the structure.", "The remaining notes are on the crystal's structure and ground state.", "r²SCAN puts the magnetic metals Cr, Fe and Co too low in energy beside many of their compounds, so one that has been made can seem unstable, most of all where that element is among its competing phases.", "r²SCAN can give a metal moments that are too large, or that the real one lacks, and can choose the wrong order."], "caution": "Some of these results are doubtful; see the notes after them.", "structure": {"cell": {"a": 3.648, "c": 10.787}, "sites": [["Co", "1a", 0, 0, 0], ["Ni", "1c", 0.5, 0.5, 0], ["Ni", "2e", 0, 0.5, 0.5], ["Ni", "2h", 0.5, 0.5, 0.3309], ["Ni", "4i", 0, 0.5, 0.1531], ["Sb", "2g", 0, 0, 0.3241]], "relaxed_in": "r²SCAN", "starting_structure": "a calculated one from the Alexandria database"}, "values": {"anisotropy_constant_MJ_per_m3": 0.11, "anisotropy_energy_meV_per_magnetic_atom": 0.047, "easy_axis": "c", "direction_is_clear_of_the_k_point_error": false, "spin_magnetisation_T": 0.32, "orbital_moments_μB": {"spins along c": {"Co": 0.083, "Ni1": 0.054, "Ni2": 0.027, "Ni4": 0.035}, "spins along a": {"Co": 0.08, "Ni1": 0.052, "Ni2": 0.014, "Ni4": 0.03}}}, "ground_state": {"method": "r²SCAN", "program": "dft", "energy_above_hull_meV_per_atom": 52, "magnetic_order": "ferromagnetic", "kind_of_order_is_decided_in_this_method": false}, "notes_on_the_results": {"notes": ["Spin–orbit coupling is added to the collinear state by second variation. In r²SCAN the spin moments within atomic spheres are Co 2.10, Ni1 0.81, Ni2 −0.26, Ni4 0.45 μB. The magnetic atoms are taken to be those of Co and Ni1.", "The easy axis comes out as c. Spins at right angles to it, along a, cost 0.047 meV per magnetic atom more, so K = 0.106 MJ/m³, to within about 0.054 from the k-points and how they are summed. K is too near its error, so which direction is easier isn't settled.", "In meV per magnetic atom, the energy along a less that along c is made of +0.0375 from spin–orbit coupling in second variation with smearing, +0.0485 from removing the smearing and −0.0386 from the dipolar fields between the atoms (without a sample's shape). Half the change in each element's spin–orbit energy is Co −0.0912, Ni +0.2012, Sb −0.0719. That splits what two elements cause together equally between them, and would add up to the first part if second order were exact. The shares leave out what removing the smearing adds, so they are at best a rough guide to which element causes the anisotropy.", "Orbital moments are means over a site's atoms, projected on orthogonalised (Löwdin) atomic orbitals, in second variation, and positive where parallel to the atom's spin.", "The anisotropy field 2|K|/M would be 0.83 T and the hardness 1.15, but no field, magnetic hardness or energy product is given as a value, since K's sign isn't settled.", "The elements' parts nearly cancel, so second variation may be far off a self-consistent result.", "The dipolar part is summed over the spin density of the run without spin–orbit coupling. It leaves out each atom's field on itself, taking an atom to be all the points that lie nearest to it. With touching spheres as the atoms, it would be −0.038 meV per magnetic atom, in place of −0.039.", "In its projected form, r²SCAN sees the spin density only along the direction that is being tested, so a tilt of the spins away from that direction has no exchange field.", "The finest k-mesh has 7,776 points. The directions' energies are summed on it by tetrahedra, which have no smearing but converge more slowly with the k-mesh. The density, the spin and orbital moments and the elements' shares have a Gaussian smearing of 0.1 eV. The PAW data and the cutoff, of 561 eV, are the defaults of the DFT code.", "The remaining notes are on the crystal's structure and ground state.", "The magnetic order is undecided, since the lowest states are too close to rank with confidence."]}, "run_times": {"this_property": ["r²SCAN single point (12 atoms, 288 k-points, spin-polarised): 82 s on 4 vCPUs (Intel Xeon).", "NumPy and SciPy, dipolar sum over the spin density: 11 s on 4 vCPUs (Intel Xeon).", "r²SCAN single point with force-theorem magnetic anisotropy, continued from the converged state, 2 runs (12 atoms, 288 k-points, spin-polarised): 9.0 min (2,304-point k-mesh for the non-self-consistent bands) and 20 min (7,776-point k-mesh for the non-self-consistent bands) on 4 vCPUs (Intel Xeon).", "Together these used 2.1 vCPU-hours."]}}